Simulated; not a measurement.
{"formula": "NbCoP", "space_group": "Pnma", "property": "Raman spectrum", "method": {"name": "harmonic modes at Γ, from force constants by displacements in r²SCAN", "program": "The DFT code, with our own scripts for the modes and their symmetries", "known_error": "In our tests on 8 metals, half of 23 measured Raman lines were met within 2.1%, but three were 13 to 15% off."}, "notes": ["Only a few kinds of bond are examined in naming a mode's motion, so it may also stretch others.", "The lines' areas aren't calculated.", "Scattering by magnons is left out.", "The k-points can move a metal's low modes far: in our tests a denser mesh raised one by half in one metal, and made a large imaginary one real in another.", "The remaining notes are on the crystal's structure and ground state.", "r²SCAN can give a metal moments that are too large, or that the real one lacks, and can choose the wrong order."], "caution": "Some of these results are doubtful; see the notes after them.", "structure": {"cell": {"a": 6.11, "b": 3.578, "c": 6.951}, "sites": [["Nb", "4c", 0.0218, 0.25, 0.1724], ["Co", "4c", 0.1436, 0.25, 0.5644], ["P", "4c", 0.2803, 0.25, 0.881]], "relaxed_in": "r²SCAN", "starting_structure": "a calculated one from the Materials Project"}, "values": {"lines_allowed_by_symmetry": 18, "strongest_line_cm-1": null, "strongest_line_percent_of_area": null, "strongest_line_efficiency_1e-9_per_cm_per_sr": null, "total_efficiency_1e-9_per_cm_per_sr": null, "lines": [{"frequency_cm-1": 155, "symmetry": "B1g", "kinetic_energy_and_motion": "Nb 91%"}, {"frequency_cm-1": 167, "symmetry": "Ag", "kinetic_energy_and_motion": "Nb 69%, Co 21%"}, {"frequency_cm-1": 173, "symmetry": "B2g", "kinetic_energy_and_motion": "Nb 66%, Co 24%"}, {"frequency_cm-1": 189, "symmetry": "Ag", "kinetic_energy_and_motion": "Nb 77%, P 21%"}, {"frequency_cm-1": 190, "symmetry": "B3g", "kinetic_energy_and_motion": "Nb 80%, Co 19%"}, {"frequency_cm-1": 205, "symmetry": "B1g", "kinetic_energy_and_motion": "Co 83%, P 16%"}, {"frequency_cm-1": 218, "symmetry": "Ag", "kinetic_energy_and_motion": "Co 83%"}, {"frequency_cm-1": 219, "symmetry": "B3g", "kinetic_energy_and_motion": "Co 68%, Nb 20%"}, {"frequency_cm-1": 220, "symmetry": "B2g", "kinetic_energy_and_motion": "Nb 80%, Co 17%"}, {"frequency_cm-1": 243, "symmetry": "B2g", "kinetic_energy_and_motion": "Co 62%, Nb 34%"}, {"frequency_cm-1": 247, "symmetry": "Ag", "kinetic_energy_and_motion": "Co 77%, Nb 19%"}, {"frequency_cm-1": 250, "symmetry": "B2g", "kinetic_energy_and_motion": "Co 92%"}, {"frequency_cm-1": 348, "symmetry": "Ag", "kinetic_energy_and_motion": "P 83%; stretches Co–P"}, {"frequency_cm-1": 362, "symmetry": "B2g", "kinetic_energy_and_motion": "P 84%; stretches Co–P"}, {"frequency_cm-1": 390, "symmetry": "B3g", "kinetic_energy_and_motion": "P 86%; stretches Co–P"}, {"frequency_cm-1": 393, "symmetry": "Ag", "kinetic_energy_and_motion": "P 80%; stretches Co–P"}, {"frequency_cm-1": 402, "symmetry": "B1g", "kinetic_energy_and_motion": "P 79%; stretches Co–P"}, {"frequency_cm-1": 410, "symmetry": "B2g", "kinetic_energy_and_motion": "P 97%; stretches Co–P"}], "optical_modes_by_where_symmetry_allows_them": {"Raman": "6Ag + 3B1g + 6B2g + 3B3g", "infrared": "5B1u + 2B2u + 5B3u", "neither Raman nor infrared": "3Au"}}, "ground_state": {"method": "r²SCAN", "program": "dft", "energy_above_hull_meV_per_atom": 0, "magnetic_order": "ferromagnetic"}, "notes_on_the_results": {"notes": ["In r²SCAN the crystal has no gap, so any laser would be in resonance.", "A separate calculation of its harmonic spectrum, by frozen waves, found no imaginary mode at its own wavevectors."]}, "run_times": {"this_property": ["r²SCAN finite-difference Γ-point phonons with their ground state (12 atoms, 588 k-points, spin-polarised): 17 min on 16 vCPUs (AMD EPYC)."]}}